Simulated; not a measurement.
{"formula": "K2SnP2O7", "space_group": "P2_1/c", "property": "spin–orbit splittings at the band edges", "method": {"name": "r²SCAN with spin–orbit coupling", "program": "dft", "known_error": "In our tests on 11 semiconductors with no atom heavier than tellurium, r²SCAN's split-off energies were typically 5% under the measured ones (in Carrier and Wei, arXiv:cond-mat/0403409), while its gaps are usually too narrow, and its spin splittings have had only one test against measurement (Sakano et al., arXiv:1205.3005)."}, "notes": ["The bands, and so the gap, were made self-consistent with spin–orbit coupling, with no atom moved.", "The crystal has an inversion, which with time reversal keeps every level twofold, so no band's spins are split.", "Coordinates of k are in the reciprocal axes of the conventional cell.", "The remaining notes are on the crystal's structure and ground state.", "The gap in r²SCAN is typically 20 to 30% too narrow, by our tests."], "values": {"r²SCAN_gap_without_the_coupling_eV": 4.61, "r²SCAN_gap_with_the_coupling_eV": 4.58, "valence_top_at": "near k = (0.5, 0.17, 0)", "conduction_bottom_at": "Γ", "valence_spin_splitting_meV": 0, "valence_spin_splitting_coefficient_α_eV_Å": 0, "conduction_spin_splitting_meV": 0, "conduction_spin_splitting_coefficient_α_eV_Å": 0}, "structure": {"cell": {"a": 9.826, "b": 6.751, "c": 13.085, "beta": 117.51}, "sites": [["K", "4e", 0.0152, 0.1265, 0.1481], ["K", "4e", 0.4735, 0.6449, 0.6573], ["Sn", "4e", 0.2489, 0.1626, 0.4965], ["P", "4e", 0.1382, 0.6312, 0.1483], ["P", "4e", 0.3483, 0.6369, 0.8546], ["O", "4e", 0.0063, 0.0229, 0.367], ["O", "4e", 0.1134, 0.6902, 0.5746], ["O", "4e", 0.2132, 0.7025, 0.283], ["O", "4e", 0.2567, 0.0158, 0.6443], ["O", "4e", 0.3204, 0.0518, 0.2876], ["O", "4e", 0.3328, 0.6106, 0.966], ["O", "4e", 0.4965, 0.7441, 0.8781]], "relaxed_in": "r²SCAN", "starting_structure": "a calculated one from the Materials Project"}, "ground_state": {"method": "r²SCAN", "program": "dft", "energy_above_hull_meV_per_atom": 0, "magnetic_order": "none"}, "notes_on_the_results": {"notes": ["Without the coupling, neither edge is a threefold level that lies clear of the other bands, so no split-off energy is given."]}, "run_times": {"this_property": ["r²SCAN+SOC single point with band energies (48 atoms, 12 k-points, with a search for the band edges over many further k-points): 50 s on 16 vCPUs (AMD EPYC)."]}}